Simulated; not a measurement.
{"material": "amorphous As₃₇Ge₃₂Te₃₁", "family": "selector and phase-change alloys", "design": {"base": "Ge", "second": "As", "second_percent": 37, "third": "Te", "third_percent": 31, "fourth": null, "fourth_percent": 0}, "nominal_atomic_percent": {"As": 37.0, "Ge": 32.0, "Te": 31.0}, "method": "One cell of this glass, which learned potentials quenched from the melt and DFT then relaxed. One cell's values scatter about the glass's. The melts were cooled under a load, which was chosen to bring six trial glasses near their measured densities. So fast a quench leaves more disorder than a real glass has, and the composition may really crystallise or unmix. VASP then calculated the cells in r²SCAN+rVV10 at one k-point, without spin. A cell counts as relaxed if no force is over 0.15 eV/Å. A learned potential proposes how the ions follow a strain or a field, and directions in which it slides are pinned. That can leave one cell's modulus a fifth too high. The moduli are Voigt's averages, an upper bound. Neighbours are counted within 0.4 Å of the sum of their covalent radii but not across four-membered rings, and their means are over the atoms. The mean bond length averages each kind of bond's median. The formation energy is from the elements' crystals and molecules, whose runs had their own cutoff and k-meshes, with no correction. The electrons' responses are plain r²SCAN's. The spectrum is of independent electrons on a finer mesh, with the empty bands raised by HSE06's shift. Tauc's line is fitted where α is 100,000 to 400,000 per cm. The index is at 1550 nm, from that spectrum alone. The index leaves out the defects' absorption, below the Tauc gap or under 0.25 eV in r²SCAN. A nearly gapless cell's index can be a fifth from the others'.", "check_against_measurements": {"summary": "Against measurements on chalcogenide films and glasses, this method's mean error, and its root-mean-square error in a change, were: density 3% low and 4% (32 cases, and 1 with no value); Young's modulus 14% low and 20% (32 cases); index 7% high and 11% (18 cases); dielectric constant κ 4% high and 24% (8 cases, and 2 with no value); Tauc gap 22% low and 29% (27 cases). Over amorphous materials of all sorts, they were 1% high and 2% for 50 bond lengths, and 1% high and 13% for 53 coordination numbers. Between like materials the Tauc gap did no better than predicting no change. There were too few cases to judge dielectric constant κ. No formation energy or thermal conductivity was compared.", "properties": {"density": {"bar": "met", "least_change_taken_as_resolved": "10%"}, "Young's modulus": {"bar": "missed, with an error in a change of 20%, against a bar of 13% and 44% for predicting no change", "least_change_taken_as_resolved": "22%"}, "refractive index": {"bar": "missed, with an error in a change of 11%, against a bar of 3.5% and 22% for predicting no change", "least_change_taken_as_resolved": "13%"}, "mean bond length": {"bar": "missed, with an error in a change of 2.7% among films, against a bar of 2% and 22% for predicting no change", "least_change_taken_as_resolved": "4%"}, "mean coordination number": {"bar": "missed, with an error in a change of 13% (15% among films), against a bar of 10% and 69% for predicting no change", "least_change_taken_as_resolved": "17%"}}, "failed": {"Tauc gap, between like materials": "an error in a change of 29%, against a bar of 9% and 24% for predicting no change"}}, "atoms_in_the_cell": {"As": 36, "Ge": 31, "Te": 30}, "density_g_per_cm3": 5.114, "youngs_modulus_gpa": 27.273, "mean_coordination": 3.052, "mean_bond_length_angstrom": 2.551, "formation_energy_ev_per_atom": 0.083, "static_dielectric_constant": 20.112, "refractive_index": 4.26, "tauc_gap_ev": 0.534, "bulk_modulus_gpa": 19.64, "shear_modulus_gpa": 10.749, "electronic_dielectric_constant": 14.409, "hse06_gap_between_levels_at_gamma_ev": 0.827, "failures": [], "structure_from_the_learned_potential": {"cubic_cell_side_angstrom": 14.175, "positions_angstrom": {"As": [[5.994, 0.138, 8.159], [11.12, 14.131, 2.585], [13.431, 1.262, 11.285], [3.319, 9.09, 12.939], [12.08, 4.953, 9.105], [5.027, 11.002, 6.106], [4.603, 11.168, 10.279], [6.856, 9.237, 12.995], [3.226, 8.065, 8.4], [12.08, 8.478, 7.729], [7.288, 3.596, 13.734], [8.229, 11.083, 9.651], [12.351, 7.33, 9.914], [9.963, 7.815, 10.39], [1.157, 6.645, 8.361], [13.818, 7.211, 6.516], [5.148, 2.92, 0.595], [12.767, 4.985, 6.714], [1.379, 12.74, 13.328], [10.736, 9.314, 12.209], [5.019, 10.857, 12.673], [6.659, 13.958, 12.282], [9.409, 3.867, 4.948], [9.112, 5.806, 11.55], [3.402, 0.211, 5.156], [0.886, 14.083, 1.218], [4.561, 6.335, 7.206], [0.554, 6.879, 1.082], [3.381, 10.432, 2.229], [1.946, 3.839, 10.602], [10.794, 11.692, 2.726], [4.42, 8.522, 0.942], [12.055, 1.625, 13.318], [6.231, 9.652, 9.175], [7.408, 4.739, 6.146], [1.637, 2.175, 0.411]], "Ge": [[5.488, 4.012, 2.785], [10.396, 4.143, 1.184], [9.402, 5.392, 3.018], [3.651, 5.42, 3.483], [4.148, 13.102, 7.134], [7.415, 2.107, 11.739], [7.77, 13.482, 6.7], [10.861, 5.551, 13.299], [11.414, 13.405, 6.515], [8.637, 10.612, 12.022], [8.651, 11.442, 3.969], [13.434, 13.925, 3.963], [4.53, 7.21, 4.892], [13.818, 12.449, 11.368], [1.125, 11.407, 6.999], [9.688, 4.305, 9.669], [13.427, 10.446, 8.393], [6.466, 12.787, 10.08], [12.633, 14.007, 0.657], [2.91, 9.782, 6.598], [7.972, 3.304, 8.119], [7.038, 7.823, 4.529], [10.584, 5.793, 5.919], [4.936, 12.734, 4.152], [1.549, 1.837, 12.119], [13.195, 4.935, 12.788], [2.475, 5.002, 7.061], [13.619, 3.719, 10.702], [1.969, 10.534, 0.232], [2.984, 6.58, 1.438], [13.608, 3.152, 0.234]], "Te": [[1.672, 4.27, 4.67], [8.975, 12.954, 13.124], [2.051, 13.121, 8.662], [8.874, 6.811, 7.566], [1.631, 12.478, 4.57], [9.467, 1.147, 7.318], [2.215, 8.424, 4.531], [10.842, 7.411, 3.867], [6.358, 7.741, 10.925], [3.77, 4.926, 13.674], [7.2, 9.768, 2.671], [12.452, 11.404, 4.786], [11.789, 12.323, 9.012], [7.015, 6.171, 2.267], [8.845, 11.055, 6.563], [12.233, 11.804, 13.514], [13.313, 1.066, 6.222], [10.39, 7.882, 0.236], [2.233, 2.701, 8.248], [4.78, 12.579, 1.554], [5.902, 2.622, 4.91], [8.807, 2.078, 1.11], [13.955, 9.418, 1.061], [0.799, 6.762, 12.661], [6.043, 3.396, 9.904], [12.519, 3.481, 2.551], [9.901, 2.042, 11.016], [7.416, 13.823, 4.065], [0.413, 9.914, 10.662], [3.322, 14.092, 12.158]]}}, "structure_relaxed_by_dft": {"cubic_cell_side_angstrom": 14.178, "positions_angstrom": {"As": [[5.961, 0.187, 8.176], [11.012, 0.045, 2.503], [13.429, 1.182, 11.219], [3.283, 9.1, 13.001], [12.089, 4.939, 9.082], [5.005, 11.081, 6.012], [4.576, 11.135, 10.285], [6.856, 9.247, 13.038], [3.32, 8.084, 8.309], [12.097, 8.489, 7.782], [7.215, 3.587, 13.691], [8.205, 11.071, 9.634], [12.352, 7.268, 9.949], [9.963, 7.807, 10.406], [1.221, 6.72, 8.379], [13.857, 7.282, 6.533], [5.097, 2.9, 0.582], [12.877, 5.002, 6.705], [1.379, 12.677, 13.488], [10.745, 9.345, 12.206], [5.019, 10.857, 12.699], [6.68, 13.929, 12.298], [9.429, 3.804, 4.911], [9.079, 5.81, 11.535], [3.332, 0.28, 5.071], [0.89, 14.167, 1.299], [4.59, 6.281, 7.129], [0.592, 6.802, 1.143], [3.61, 10.31, 2.339], [1.941, 3.81, 10.611], [10.718, 11.777, 2.681], [4.516, 8.43, 0.9], [12.065, 1.546, 13.238], [6.223, 9.629, 9.172], [7.452, 4.736, 6.13], [1.599, 2.21, 0.371]], "Ge": [[5.493, 3.952, 2.821], [10.335, 4.061, 1.147], [9.388, 5.352, 2.99], [3.647, 5.391, 3.478], [4.138, 13.195, 7.055], [7.319, 2.109, 11.692], [7.782, 13.556, 6.752], [10.808, 5.535, 13.281], [11.488, 13.438, 6.636], [8.62, 10.635, 12.026], [8.626, 11.561, 3.973], [13.314, 14.177, 3.867], [4.55, 7.214, 4.845], [13.81, 12.357, 11.571], [1.127, 11.404, 6.974], [9.682, 4.314, 9.66], [13.47, 10.47, 8.469], [6.437, 12.778, 10.076], [12.632, 13.993, 0.659], [2.913, 9.787, 6.526], [7.964, 3.298, 8.115], [7.071, 7.805, 4.515], [10.667, 5.727, 5.851], [4.902, 12.788, 4.085], [1.53, 1.773, 12.087], [13.126, 4.92, 12.759], [2.467, 4.996, 7.069], [13.599, 3.667, 10.694], [2.045, 10.506, 0.44], [3.021, 6.54, 1.408], [13.553, 3.126, 0.179]], "Te": [[1.615, 4.31, 4.661], [9.024, 13.012, 13.045], [2.103, 13.093, 8.649], [8.97, 6.771, 7.515], [1.585, 12.501, 4.554], [9.549, 1.163, 7.364], [2.202, 8.415, 4.46], [10.923, 7.331, 3.795], [6.334, 7.771, 10.961], [3.898, 4.976, 13.626], [7.249, 9.783, 2.7], [12.457, 11.586, 4.703], [11.856, 12.363, 9.151], [6.999, 6.153, 2.241], [8.877, 11.116, 6.527], [12.248, 11.673, 13.733], [13.267, 1.181, 6.261], [10.425, 7.894, 0.206], [2.136, 2.67, 8.242], [4.908, 12.505, 1.482], [5.758, 2.646, 5.078], [8.731, 2.001, 0.984], [14.016, 9.36, 1.217], [0.713, 6.762, 12.715], [5.978, 3.46, 9.864], [12.48, 3.394, 2.514], [9.837, 2.09, 11.1], [7.373, 13.954, 4.139], [0.545, 9.926, 10.686], [3.251, 13.981, 12.18]]}}, "run_times": ["melt and quench on a learned NEP in LAMMPS, and an anneal on PET-MAD-S 1.6, 6 runs (97 to 103 atoms): 855 to 1,294 s each on 4 vCPUs (AMD EPYC).", "r²SCAN+rVV10 relaxation in VASP, 6 runs (97 to 103 atoms): 460 to 2,502 s each on 16 vCPUs (AMD EPYC, Intel Xeon).", "r²SCAN response to a field in VASP, 4 runs (97 to 103 atoms): 1,458 to 4,630 s each on 16 vCPUs (AMD EPYC, Intel Xeon).", "r²SCAN+rVV10 force constants in VASP, 4 runs (97 to 103 atoms): 413 to 807 s each on 16 vCPUs (AMD EPYC, Intel Xeon).", "r²SCAN+rVV10 elastic constants in VASP, 6 runs (97 to 103 atoms): 541 to 870 s each on 16 vCPUs (AMD EPYC, Intel Xeon).", "HSE06 levels in VASP, 4 runs (97 to 103 atoms): 185 to 278 s each on 16 vCPUs (AMD EPYC).", "r²SCAN optical spectrum in VASP, 4 runs (97 to 103 atoms): 397 to 654 s each on 16 vCPUs (AMD EPYC, Intel Xeon)."]}